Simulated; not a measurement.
{"formula": "NiFe2O4", "space_group": "Imma", "property": "lattice thermal conductivity", "of": {"temperature_K": 600}, "method": {"name": "the phonons' Boltzmann equation with three-phonon, four-phonon and isotope scattering but none by spins, and wave-like tunnelling between branches, on forces from r²SCAN+U", "program": "The DFT code, phono3py 4.13 and FourPhonon 1.3, with our own scripts for the force constants", "known_error": "In our test of r²SCAN near 300 K on 44 crystals that are bonded in three dimensions, it lay typically 13% above single crystals' measured values and 50% above polycrystals', and one in ten was off by a factor of 2. None of those was a metal or a magnet, or held hydrogen."}, "notes": ["The conductivity is a mean over directions, for the perfect lattice as it is at 0 K, whether or not that survives to this temperature.", "The force constants were fitted to the forces in 100 randomly displaced supercells, with Born charges found by perturbation theory with PBEsol+U, on the crystal as relaxed in that, with a U of 3.5 eV on Fe and 6.2 eV on Ni.", "The forces are those of the ferrimagnetic state that was calculated, at 0 K. Heat that the spins carry is left out, and so is their scattering of phonons. That scattering would lower the lattice's part, above all where the spins are disordered. In our test at 300 K, MnF₂, MnO and MnTe, and NiO and Fe₂O₃ with a U, came out at 0.7 to 1.4 times their measured conductivities, but Cr₂O₃ at 3.4 times.", "The strongest bonds set the cubic forces' share, which says little of a loosely held atom.", "The carriers' medians are weighted by the heat that each mode carries, and that of the free path needn't be the product of the other two. These medians follow whichever modes still carry the heat, so more scattering can raise them.", "Branches are counted from the lowest at each wavevector.", "The phonons' mesh has 490 wavevectors, and a listed mode's share of the heat is that of all its equivalent wavevectors together. The modes nearest Γ also stand for the longer waves that the mesh misses, so their shares, and those of the lowest frequencies, depend on the mesh.", "Tunnelling between branches is in the conductivity, and is left out of the shares of the heat and of the medians.", "The crystal is taken as perfectly ordered, and any mixing of its elements on one kind of site, as in a solid solution, would usually lower the conductivity, and greatly if their masses differ widely.", "An element's sites are numbered in the order in which the structure lists them.", "The heat capacity and the diffusivity too are the vibrations' alone.", "Wavevectors q are in the reciprocal axes of the conventional cell.", "The remaining notes are on the crystal's structure and ground state.", "In our tests on oxides, the gap in r²SCAN with a U missed measured ones by 0.5 eV on average, and was about as often too wide as too narrow.", "r²SCAN+U can choose the wrong magnetic order, or give one to a crystal that really has none."], "structure": {"cell": {"a": 5.931, "b": 5.904, "c": 8.333}, "sites": [["Ni", "4a", 0, 0, 0], ["Fe", "4c", 0.25, 0.25, 0.25], ["Fe", "4e", 0, 0.25, 0.6211], ["O", "8h", 0, 0.0145, 0.2481], ["O", "8i", 0.2411, 0.25, 0.0095]], "relaxed_in": "r²SCAN+U (U = 2.4 eV on Ni and 2.5 eV on Fe)", "starting_structure": "a calculated one from the Materials Project"}, "values": {"conductivity_W_per_m_K": 13, "conductivity_by_axis_W_per_m_K": {"a": 13, "b": 13, "c": 12}, "isotopically_pure_conductivity_W_per_m_K": 13, "conductivity_in_100_nm_grains_W_per_m_K": 7.1, "conductivity_by_axis_within_one_100_nm_grain_W_per_m_K": {"a": 7.7, "b": 6.9, "c": 6.8}, "frequency_below_which_heat_is_carried_in_100_nm_grains_cm-1": {"50%": 102, "90%": 265}, "percent_of_heat_by_the_lowest_three_branches_in_100_nm_grains": 73, "lattice_thermal_diffusivity_mm2_per_s": 3.4, "isochoric_heat_capacity_MJ_per_m3_K": 3.7, "heat_carriers": {"median_free_path_nm": 67, "median_speed_km_per_s": 3.9, "median_lifetime_ps": 14, "percent_of_heat_capacity_that_carries_half_the_heat": 0.45}, "frequency_below_which_heat_is_carried_cm-1": {"50%": 71, "90%": 194}, "percent_of_heat_by_frequency_cm-1": {"0 to 50": 29, "50 to 100": 39, "100 to 150": 18, "150 to 200": 5, "200 to 250": 3, "250 to 300": 2, "over 300": 4}, "percent_of_heat_by_branch": {"1": 23, "2": 39, "3": 23, "4": 1, "5": 1, "6": 2, "7 to 42": 12}, "modes_that_carry_the_most_heat": [{"branch": 2, "at": "q = (0, 1/7, 0)", "equivalent_wavevectors": 2, "frequency_cm-1": 33, "speed_km_per_s": 4.0, "lifetime_ps": 150, "percent_of_heat": 4.5}, {"branch": 1, "at": "q = (0, 0, 1/5)", "equivalent_wavevectors": 2, "frequency_cm-1": 32, "speed_km_per_s": 3.9, "lifetime_ps": 150, "percent_of_heat": 4.0}, {"branch": 3, "at": "q = (0, 1/7, 0)", "equivalent_wavevectors": 2, "frequency_cm-1": 60, "speed_km_per_s": 7.3, "lifetime_ps": 39, "percent_of_heat": 3.7}, {"branch": 2, "at": "q = (1/7, 1/7, 0)", "equivalent_wavevectors": 4, "frequency_cm-1": 47, "speed_km_per_s": 4.0, "lifetime_ps": 75, "percent_of_heat": 3.6}, {"branch": 2, "at": "q = (1/7, 0, 0)", "equivalent_wavevectors": 2, "frequency_cm-1": 32, "speed_km_per_s": 4.0, "lifetime_ps": 120, "percent_of_heat": 3.6}, {"branch": 2, "at": "q = (1/7, 1/7, 1/5)", "equivalent_wavevectors": 8, "frequency_cm-1": 57, "speed_km_per_s": 4.0, "lifetime_ps": 40, "percent_of_heat": 3.5}, {"branch": 1, "at": "q = (1/7, 1/7, 0)", "equivalent_wavevectors": 4, "frequency_cm-1": 46, "speed_km_per_s": 3.9, "lifetime_ps": 72, "percent_of_heat": 3.3}, {"branch": 2, "at": "q = (0, 0, 1/5)", "equivalent_wavevectors": 2, "frequency_cm-1": 33, "speed_km_per_s": 4.0, "lifetime_ps": 110, "percent_of_heat": 3.2}], "heat_capacity_weighted_anharmonic_linewidth_percent_of_frequency": 2.7, "cubic_forces_at_classical_thermal_displacements_percent_of_harmonic": 25, "four_phonon_percent_of_heat_carrying_phonons_scattering": 8, "tunnelling_percent_of_conductivity": 5}, "ground_state": {"method": "r²SCAN+U", "program": "dft", "energy_above_hull_meV_per_atom": 0, "magnetic_order": "ferrimagnetic"}, "notes_on_the_results": {"notes": ["The conductivity would be 8% higher without four-phonon scattering, and unchanged in the relaxation-time approximation.", "Our own correction for the longest sound waves, which phono3py's mesh samples poorly, gives 18% of the conductivity.", "The grains' walls are taken to scatter every phonon. The conductivity in grains includes 0.67 W/(m K) of tunnelling, which was calculated again with the walls' scattering added to the modes' widths. The values by axis within one grain include tunnelling.", "Tunnelling isn't calculated again for the mean values without four-phonon scattering and with one isotope of each element, but is held at 0.67 W/(m K).", "By the fitted force constants, the lowest optical mode at Γ is 149 cm⁻¹, with 67% of its kinetic energy on Fe (67% on Fe1) and 25% on Ni; and the lowest mode of the waves that double the cell, at q = (0, 1/2, 1/2), is 99 cm⁻¹, with 55% of its kinetic energy on Fe (38% on Fe1 and 17% on Fe2), 25% on O (14% on O2 and 12% on O1) and 19% on Ni. A mode can be low because its atoms are heavy, so these shares needn't show which atom is held most loosely.", "A separate calculation of its harmonic spectrum, by frozen waves, found no imaginary mode at its own wavevectors."]}, "run_times": {"this_property": ["Drawing of randomly displaced supercells: 2 s on 4 vCPUs (Intel Xeon).", "r²SCAN+U single point, 37 runs (spin-polarised): from 44 s (56 atoms, 9 k-points) to 7.0 min (56 atoms, 12 k-points) on 4 vCPUs, summing to 76 min.", "r²SCAN+U single point, 6 runs (70 atoms, spin-polarised): from 4 s (12 k-points) to 6 s (32 k-points) on one H100 GPU, summing to 27 s.", "r²SCAN+U single point, 61 runs (spin-polarised): from 14 s to 67 s (both of those: 56 atoms, 9 k-points) on 16 vCPUs, summing to 31 min.", "PBEsol+U single point, 2 runs (14 atoms, spin-polarised): 8 s (4×4×4 k-mesh) and 36 s (300 k-points) on 4 vCPUs (Intel Xeon).", "PBEsol+U relaxation (14 atoms, 4×4×4 k-mesh, spin-polarised, 5 steps): 13 s on 4 vCPUs (Intel Xeon 6975P-C).", "PBEsol+U single point with band energies (14 atoms, 300 k-points, bands at 93 k-points, spin-polarised): 26 s on 4 vCPUs (Intel Xeon 6975P-C).", "PBEsol+U single point with band energies (14 atoms, 300 k-points, bands at 4 k-points, spin-polarised): 5 s on 16 vCPUs (AMD EPYC).", "PBEsol+U DFPT permittivity and Born charges with their ground state (14 atoms, 5×5×5 k-mesh, 6×6×6 k-mesh for the field's response in a reduced basis, spin-polarised): 3.1 min on 16 vCPUs (AMD EPYC).", "phono3py and FourPhonon, phonon Boltzmann transport with three-phonon scattering and randomly sampled four-phonon processes, after a fit of force constants to given forces (14 atoms, 490 three-phonon q-points): 4.8 min on 16 vCPUs (AMD EPYC).", "Together these used 16 vCPU-hours and 27 s of an H100."]}}